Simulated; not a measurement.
{"formula": "Cu2SiS3", "space_group": "Cc", "property": "point defect", "of": {"defect": "S vacancy", "site": ["S", "4a", 0.3716, 0.4158, 0.1168]}, "method": {"name": "DD-RSH-CAM supercell at one k-point, with the atoms held where r²SCAN left them after a search in PBEsol, and corrected for its size", "program": "VASP 6.6.1, with our DFT code for the band gap and the permittivities, and pydefect 0.10.1 for the correction", "known_error": "Seven anion vacancies' levels were 0.2 eV from measured ones on average."}, "notes": ["Only the nearest neighbours are listed, so longer bonds may be left out.", "The remaining notes are on the crystal's structure and ground state.", "r²SCAN puts Cu's and Ag's filled d levels too high, so such a compound's gap is typically 0.6 to 1.1 eV too narrow, and can close."], "caution": "Some of these results are doubtful; see the notes after them.", "values": {"host_band_gap_eV": 2.95, "stable_charges": [0, -1, -2], "further_charges_may_be_stable": true, "transition_levels": [{"charges": "0/-1", "above_valence_band_eV": 2.21, "below_conduction_band_eV": 0.74}, {"charges": "-1/-2", "above_valence_band_eV": 2.49, "below_conduction_band_eV": 0.46}]}, "structure": {"cell": {"a": 6.308, "b": 11.103, "c": 6.288, "beta": 108.32}, "sites": [["Cu", "4a", 0, 0.0875, 0], ["Cu", "4a", 0, 0.2549, 0.4969], ["Si", "4a", 0.0215, 0.4152, 0.0197], ["S", "4a", 0.3716, 0.4158, 0.1168], ["S", "4a", 0.3821, 0.2387, 0.6171], ["S", "4a", 0.387, 0.0758, 0.1442]], "relaxed_in": "r²SCAN", "starting_structure": "a calculated one from the Materials Project"}, "ground_state": {"method": "r²SCAN", "program": "our DFT code", "energy_above_hull_meV_per_atom": 6, "magnetic_order": "none"}, "notes_on_the_results": {"notes": ["Charges from +2 to −4 were calculated, in a supercell of 48 atoms whose images lie 9.6 Å apart. There, at one mean-value k-point, away from Γ, VASP relaxed 20 defect structures with PBEsol, and then, with r²SCAN, the best at each charge that the defect held. A relaxation stops, often at its first step in the second functional, once it is predicted to gain under 4 meV more in the first or 8 meV in the second, and that gain is counted. One that runs out of steps may have up to 50 meV left. The size correction (after Kumagai and Oba) uses a static permittivity of 9.0 to 10.7 by axis. Of three sites it is on the one that is lowest at a charge of +2, by 0.06 and 0.32 eV in PBEsol. Its other charges were started only there, and on another site its levels may differ.", "VASP then ran DD-RSH-CAM on five of the defect's structures and on the perfect cell, with the atoms held. Those are the states that were stable in r²SCAN or might become so, and the hybrid hasn't tested any other charge. The valence-band top is the perfect cell's highest level, moved by r²SCAN's step from its k-point to the true top, and the gap of 2.9 eV is DD-RSH-CAM's by our DFT code. DD-RSH-CAM's share of exact exchange falls from 100% at short range to 13% at long range, which is the inverse of the crystal's electronic permittivity, and is half way between at 0.4 Å. In our tests DD-RSH-CAM gives Cu₂O its measured gap, but makes those of CuCl, CuBr and CuI 0.5 to 0.8 eV too wide.", "As the Fermi level rises through the gap, the defect's charge goes from 0 to −1, then −2. (0/−1) lies 2.21 eV above the valence-band top and 0.74 eV below the conduction-band bottom. (−1/−2) lies 2.49 eV above the valence-band top and 0.46 eV below the conduction-band bottom. No positive state was found to be stable in the gap.", "Counting from the valence-band top, the study from r²SCAN's energies, in HSE06's gap of 2.5 eV, has (0/−1) at 1.77 eV; (−1/−2) at 1.97 eV. That puts (0/−1) 0.68 eV and (−1/−2) 0.48 eV below HSE06's conduction-band bottom.", "At a charge of 0, its nearest Si (at first 2.10 Å away) moves about 0.45 Å inwards, and its 3 nearest Cu (at first 2.28 Å away) move about 0.75 Å inwards. At a charge of −1, with one unpaired electron and 56% of the atoms' spin on one Si, one S and one Cu, its nearest Si (at first 2.10 Å away) moves about 0.6 Å inwards, and its 3 nearest Cu (at first 2.28 Å away) move about 0.7 Å inwards. At a charge of −2, one Si atom nearby moves 1.2 Å towards the site, and then has 3 Cu at 2.24 to 2.32 Å and 2 S at 2.26 to 2.68 Å.", "At a charge of 0, DD-RSH-CAM leaves a force of 1.3 eV/Å, net of any in the perfect cell, on an atom, so that state might gain up to some tenths of an eV by relaxing.", "The study in r²SCAN has these doubts, which the hybrid hasn't tested. With the Fermi level at the conduction-band bottom, Si on S's site and a distant vacancy of Si together cost 1.4 eV less, so there this vacancy may turn into such a pair."]}, "run_times": {"this_property": ["Our DFT code, r²SCAN DFPT permittivity and Born charges with their ground state (12 atoms, 80 k-points, further k-points of its own for the field's response): 5 s on one H100 GPU.", "Our DFT code, RPA@r²SCAN dielectric matrix at one q-point with its ground state (12 atoms, 3 k-points, 872 empty bands, 150 eV screening cutoff): 25 s on 16 vCPUs (AMD EPYC).", "Our DFT code, DD-RSH-CAM single point (12 atoms, 45 k-points): 66 s on 16 vCPUs (AMD EPYC).", "Our DFT code, DD-RSH-CAM's screened stand-in single point with band energies (12 atoms, 45 k-points, bands at 4 k-points): 3.1 min on 16 vCPUs (AMD EPYC).", "Our DFT code, r²SCAN single point (12 atoms, 45 k-points): 6 s on 4 vCPUs (AMD EPYC 9R45).", "Our DFT code, HSE06 single point with band energies (12 atoms, 45 k-points, bands at 4 k-points): 86 s on 16 vCPUs (AMD EPYC).", "Our DFT code, r²SCAN single point with band energies (12 atoms, 108 k-points, bands at 4 k-points): 20 s on 4 vCPUs (AMD EPYC).", "Our DFT code, r²SCAN DFPT Γ-point phonons, permittivity and Born charges with their ground state (12 atoms, 80 k-points, further k-points of its own for the field's response): 86 s on 16 vCPUs (AMD EPYC).", "pydefect, finite-size charge corrections, 25 runs: 2 to 3 s each on 4 vCPUs (AMD EPYC), summing to 60 s.", "Its runs, timed or not, include those on the perfect crystal, and the semilocal search for the defect's structures."]}}